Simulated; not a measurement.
{"formula": "Na2Se", "space_group": "Fm-3m", "property": "the gap and the moments in a hybrid functional", "method": {"name": "a hybrid functional, starting from the crystal as relaxed in r²SCAN+rVV10", "program": "dft", "settings": {"hybrid": "B3LYP"}, "run_in": "B3LYP", "as_run": ["The DFT code calculated the crystal as relaxed in r²SCAN+rVV10, with no atom moved, in B3LYP, which has 20% exact exchange at every range, with parameters fitted to molecules."], "in_general": "Bands and any moments are made self-consistent in the hybrid from the ground state's magnetic order, with atoms held and without spin–orbit coupling. The less a crystal screens, the more exact exchange it needs. In our tests against 125 nonmagnetic solids' measured gaps, HSE06 was mostly nearer where PBE0 gave under 5 eV, which averaged 0.5 too wide. PBE0 was nearer above. Beyond 6.5 eV both fell short. The DFT code gives the levels and the moments, and our own scripts find the band edges among them."}, "notes": ["The DFT code calculated the crystal as relaxed in r²SCAN+rVV10, with no atom moved, in B3LYP, which has 20% exact exchange at every range, with parameters fitted to molecules."], "structure": {"cell": {"a": 6.751}, "sites": [["Na", "8c", 0.25, 0.25, 0.25], ["Se", "4a", 0, 0, 0]], "relaxed_in": "r²SCAN+rVV10", "starting_structure": "a measured one from the Crystallography Open Database"}, "values": {"band_gap_by_B3LYP_in_eV": 3.46}, "notes_on_the_results": {"notes": ["Band gap (B3LYP): 3.46 eV, direct, at Γ. r²SCAN+rVV10's own gap is 2.63 eV, and direct."]}, "run_times": {"this_calculation": ["B3LYP single point with band energies (3 atoms, 5×5×5 k-mesh, bands at 2 k-points): 7 s on 16 vCPUs (AMD EPYC)."]}}